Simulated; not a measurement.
{"formula": "C6H9GdO9", "space_group": "P2_1", "property": "surface energy and band edges", "of": {"face": "(1 0 0)", "termination": "HO (out of HCO), with 2 C at 1.01 Å, H (out of HO) at 1.18 Å, H at 1.78 Å, O at 2.01 Å, O (out of HO) at 2.09 Å, 3 H at 2.71 Å, C (out of HCO) at 3.36 Å and CO2 at 3.65 Å beneath it as cut"}, "method": {"name": "r²SCAN+rVV10 on a slab", "program": "dft"}, "notes": ["The cut isn't flat, but goes round some atoms.", "The remaining notes are on the crystal's structure and ground state.", "The gap in r²SCAN+rVV10 is typically 20 to 30% too narrow, by our tests.", "r²SCAN+rVV10 can choose the wrong magnetic order, or give one to a crystal that really has none."], "caution": "Some of these results are doubtful; see the notes after them.", "values": {"surface_energy_J_per_m2": null, "ionisation_energy_eV": null, "electron_affinity_eV": null}, "structure": {"cell": {"a": 8.016, "b": 7.887, "c": 8.386, "beta": 117.45}, "sites": [["Gd", "2a", 0.1587, 0, 0.3149], ["H", "2a", 0.1314, 0.8368, 0.6175], ["H", "2a", 0.1279, 0.7131, 0.966], ["H", "2a", 0.1407, 0.0147, 0.8169], ["H", "2a", 0.2733, 0.4923, 0.6189], ["H", "2a", 0.3495, 0.5571, 0.1739], ["H", "2a", 0.3562, 0.0944, 0.8407], ["H", "2a", 0.3568, 0.4269, 0.0057], ["H", "2a", 0.43, 0.6513, 0.7511], ["H", "2a", 0.4857, 0.8227, 0.3252], ["C", "2a", 0.1154, 0.2075, 0.6301], ["C", "2a", 0.1408, 0.3632, 0.0741], ["C", "2a", 0.2152, 0.0547, 0.7418], ["C", "2a", 0.2632, 0.4942, 0.046], ["C", "2a", 0.404, 0.636, 0.4902], ["C", "2a", 0.4087, 0.5511, 0.6535], ["O", "2a", 0.0364, 0.8775, 0.0197], ["O", "2a", 0.0559, 0.2013, 0.4613], ["O", "2a", 0.0986, 0.3338, 0.7111], ["O", "2a", 0.155, 0.6126, 0.9103], ["O", "2a", 0.2204, 0.249, 0.1876], ["O", "2a", 0.2291, 0.9217, 0.6355], ["O", "2a", 0.2564, 0.7135, 0.3878], ["O", "2a", 0.4408, 0.9329, 0.2667], ["O", "2a", 0.4523, 0.1278, 0.5355]], "relaxed_in": "r²SCAN+rVV10", "starting_structure": "a measured one from the Crystallography Open Database", "slab": {"atoms": 150, "thickness_A": 21.3, "surface_cell": {"a": 7.89, "b": 8.39, "gamma": 90.0}}}, "ground_state": {"method": "r²SCAN+rVV10", "program": "dft", "energy_above_hull_meV_per_atom": 134, "magnetic_order": "ferromagnetic", "kind_of_order_is_decided_in_this_method": false}, "notes_on_the_results": {"notes": ["More than 3.5 Å below the face, neighbouring atoms move 0.6 Å against each other as the slab relaxes, so it may no longer be a piece of this crystal. So its figures are unreliable, and none is given as a value.", "The cut breaks 3.0 Gd–O (2.38 Å) bonds per nm², besides 3.0 H···O (1.85 Å) hydrogen bonds, for the two new faces together.", "The slab is bare and stoichiometric. A learned potential (PET-OMat, with Tb for Gd) chose its cut and starting positions, from which r²SCAN+rVV10 relaxed it, with its middle held.", "The remaining notes are on the crystal's structure and ground state.", "The magnetic order is undecided, since the lowest states are too close to rank with confidence.", "The gap depends on the order: in r²SCAN+rVV10 and on the same k-points, another state, with opposed spins and no net moment, has a gap that is 0.06 eV wider."], "on_the_method": {"known_error": "None applies, since it gives no value."}}, "run_times": {"this_property": ["The learned potential PET-OMat, first guess at the structure, which DFT may not use (50 atoms): 21 s on 4 vCPUs (AMD EPYC).", "The learned potential PET-OMat, screening and relaxations of candidate slabs, 6 runs: from 7 s (at most 96 atoms) to 49 min (at most 200 atoms, 16 faces) on 16 vCPUs (AMD EPYC), summing to 80 min.", "r²SCAN+rVV10 relaxation in a fixed cell, 5 runs (6 k-points, spin-polarised, cell with vacuum): from 1.9 min (100 atoms, 14 steps) to 8.4 min (150 atoms, 14 steps) on 16 vCPUs, summing to 24 min.", "r²SCAN+rVV10 single point, 8 runs (spin-polarised): from 30 s (50 atoms, 36 k-points) to 2.7 min (150 atoms, 9 k-points, cell with vacuum) on 16 vCPUs, summing to 11 min.", "r²SCAN+rVV10 single point with band energies, 3 runs (spin-polarised): from 20 s (50 atoms, 20 k-points, bands at 1 k-point) to 8.3 min (150 atoms, 9 k-points, bands at 16 k-points, cell with vacuum) on 16 vCPUs (Intel Xeon), summing to 14 min.", "HSE06 single point with band energies (50 atoms, 20 k-points, bands at 1 k-point, spin-polarised): 1.8 min on 16 vCPUs (Intel Xeon).", "Together these used 35 vCPU-hours.", "These runs were for 3 cuts of its faces together."]}}